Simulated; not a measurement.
{"formula": "Sn3As2Te2S4", "space_group": "R-3m", "property": "Bader charges", "method": {"name": "r²SCAN+rVV10, with Bader's analysis of the density", "program": "our DFT code", "known_error": "In our tests on over 100 crystals, our DFT code's and VASP's mean charges of an element differed by 0.01 e in the median, and by about 0.3 e at most, in perchlorates, where our DFT code's match a calculation with all the electrons."}, "notes": ["Sites are numbered by element in the order of the structure's list, and are given only where an element's atoms differ by 0.05 e or more.", "A Bader charge is not an oxidation state: in a salt it's usually smaller, and in an alloy it also counts how the atoms share the space.", "Our own script averages the atoms' charges, and gives any maximum of the density on a bond between two like atoms of a non-metal or metalloid to those atoms.", "The values leave out spin–orbit coupling.", "The remaining notes are on the crystal's structure and ground state.", "The ground state's two gaps alone don't show whether spin–orbit coupling has inverted the bands."], "caution": "The crystal's structure or ground state is in some doubt; see the notes after the results.", "values": {"mean_charges_e": {"Sn": 1.08, "As": 0.39, "Te": -0.09, "S": -0.96}, "charges_of_unlike_sites_e": {"S1": -0.87, "S2": -1.04}, "mean_basin_volumes_Å3": {"Sn": 21.2, "As": 19.5, "Te": 35.2, "S": 24.8}}, "structure": {"cell": {"a": 3.999, "c": 59.01}, "sites": [["Sn", "3a", 0, 0, 0], ["Sn", "6c", 0, 0, 0.2751], ["As", "6c", 0, 0, 0.4461], ["Te", "6c", 0, 0, 0.1939], ["S", "6c", 0, 0, 0.0856], ["S", "6c", 0, 0, 0.3622]], "relaxed_in": "r²SCAN+rVV10", "starting_structure": "a calculated one, made by putting other elements into a structure from the Materials Project or the Crystallography Open Database and relaxing it with the learned potential PET-OMat"}, "ground_state": {"method": "r²SCAN+rVV10", "program": "our DFT code", "energy_above_hull_meV_per_atom": 87, "magnetic_order": "none"}, "notes_on_the_results": {"notes": ["The remaining notes are on the crystal's structure and ground state.", "In r²SCAN+rVV10, a gap as narrow as this crystal's is often half the real one, or less."]}, "run_times": {"this_property": ["Our DFT code, r²SCAN+rVV10 single point with Bader charges (11 atoms, 196 k-points): 24 s on 4 vCPUs (AMD EPYC)."]}}